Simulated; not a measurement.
{"formula": "Sc4MgZn3", "space_group": "P4/mmm", "property": "optical response and colour of a metal", "method": {"name": "r²SCAN", "program": "dft", "known_error": "In our tests on 21 metals, its reflectance near 633 nm missed the measured one by 4 percentage points in the median, but by 19 to 28 in copper, TiN and AuAl₂, and in an earlier test by 38 in VN."}, "notes": ["The spectrum is that of independent particles, without local fields or spin–orbit coupling. The free electrons' damping isn't calculated, but taken as 0.1 eV. The transitions between bands are smeared by 0.1 eV, and their lifetimes, which would smooth peaks and dips, are left out.", "A reflectance is a flat surface's at normal incidence, and the colour is that of its mirror reflection in daylight. They and ε are means over polarisations. The film is free-standing and has that mean ε, and the sunlight is AM1.5G. The sphere is far smaller than the wavelength, and a value for a range is a mean over photon energy.", "The lowest plasmon is taken as the first energy at which ε₁ rises through zero with an ε₂ under 2, or under 5 if that zero is sharp. The strongest peak of energy loss can lie far higher. Over 8 eV ε₁ often grazes zero, so the plasmon can be many eV wide, and another zero could have counted. Its energy hasn't been tested against measurement."], "caution": "The crystal's structure or ground state is in some doubt; see the notes after the results.", "values": {"unscreened_plasma_energy_of_free_electrons_eV": 3.07, "least_unscreened_plasma_energy_over_polarisations_eV": 2.57, "polarisation_of_plasmon_and_onset": "across c", "lowest_plasmon_eV": 13.01, "interband_onset_eV": null, "reflectance_percent": {"450 nm": 48, "550 nm": 52, "633 nm": 55, "650 nm": 56}, "permittivity_at_633_nm": {"ε1": -3.5, "ε2": 17}, "interband_ε2": {"0.5 eV": 45, "0.75 eV": 22, "1 eV": 26, "1.25 eV": 26, "1.5 eV": 22, "2 eV": 16, "3 eV": 9.2, "5 eV": 8.2}, "plasmonic_quality_−ε1/ε2_at_633_nm": 0.21, "colour_CIELAB": {"L*": 78, "a*": 0, "b*": 5, "C*": 5}, "sunlight_absorbed_by_an_opaque_piece_percent": 45, "daylight_through_a_10_nm_film_percent": 30, "width_of_hyperbolic_range_eV": 0.0, "absorption_of_a_small_sphere_in_water_um2_per_um3": {"400 to 700 nm": 22, "700 to 1350 nm": 5.9}, "mean_interband_ε2_from_800_to_2500_nm": 26}, "structure": {"cell": {"a": 3.342, "c": 14.117}, "sites": [["Sc", "2g", 0, 0, 0.1498], ["Sc", "2g", 0, 0, 0.3825], ["Mg", "1c", 0.5, 0.5, 0], ["Zn", "1d", 0.5, 0.5, 0.5], ["Zn", "2h", 0.5, 0.5, 0.2638]], "relaxed_in": "r²SCAN", "starting_structure": "a guess, made by putting other elements into another crystal's structure, and relaxing or resizing it with learned potentials"}, "ground_state": {"method": "r²SCAN", "program": "dft", "energy_above_hull_meV_per_atom": 4, "magnetic_order": "none"}, "notes_on_the_results": {"notes": ["The free electrons' plasma energy is 3.07 eV (3.3 across c and 2.6 along c). The plasmon is given for light polarised across c, where the crystal conducts best. That polarisation's ε₁ first rises through zero at 0.95 eV, but with an ε₂ of 28 that is too damped to count as a plasmon. The lowest zero that is sharp, or has little loss, is the plasmon at 13.01 eV.", "Up to 8 eV, the mean ε₂ of the transitions between bands has a local peak of 12 at 5.9 eV. For light polarised across c, the ε₂ of the transitions between bands is already over 1 at 0.3 eV, the lowest energy that is looked at, so no onset is given. A clear window, in which it stays under 1 just above the plasmon, is looked for only where the plasmon lies under 5 eV.", "At 633 nm, depending on the polarisation, it reflects 52% across c and 61% along c, a contrast of 8 points by the unrounded values.", "Between 0.5 and 5 eV, a small sphere of it in water absorbs with its most prominent peak at 4.24 eV, where its cross-section for each volume is 62 μm² per μm³ and ε is −0.60 + 5.8i for the polarisation that absorbs most. The sphere's plasmon needs ε₁ near −3.5 and a small ε₂.", "From 3.23 eV to 3.79 eV, ε₁ is negative for one polarisation and positive for another, and that is the widest of several such stretches. But to count as hyperbolic it has to be larger in size than ε₂ in both, and no such range is 0.05 eV wide. Within that stretch it comes nearest at 3.36 eV, where ε is −0.80 + 7.8i across c and 0.76 + 7.5i along c.", "The remaining notes are on the crystal's structure and ground state.", "Learned potentials relaxed some other structures of this formula and put them higher, and DFT didn't calculate them, so one may still be lower."]}, "run_times": {"this_property": ["r²SCAN single point with independent-particle optics (8 atoms, 507 k-points, 113 bands, k·p interpolation between the k-points): 77 s on 4 vCPUs (AMD EPYC)."]}}